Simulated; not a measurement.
{"formula": "Cu2FeSiSe4", "space_group": "I-42m", "property": "Bader charges", "method": {"name": "r²SCAN, with Bader's analysis of the density", "program": "our DFT code", "known_error": "In our tests on over 100 crystals, our DFT code's and VASP's mean charges of an element differed by 0.01 e in the median, and by about 0.3 e at most, in perchlorates, where our DFT code's match a calculation with all the electrons."}, "notes": ["A Bader charge is not an oxidation state: in a salt it's usually smaller, and in an alloy it also counts how the atoms share the space.", "Our own script averages the atoms' charges, and gives any maximum of the density on a bond between two like atoms of a non-metal or metalloid to those atoms.", "The remaining notes are on the crystal's structure and ground state.", "r²SCAN can choose the wrong magnetic order, or give one to a crystal that really has none."], "caution": "The crystal's structure or ground state is in some doubt; see the notes after the results.", "values": {"mean_charges_e": {"Cu": 0.43, "Fe": 0.94, "Si": 2.04, "Se": -0.96}, "mean_basin_volumes_Å3": {"Cu": 14.9, "Fe": 14.8, "Si": 9.6, "Se": 28.6}}, "structure": {"cell": {"a": 5.562, "c": 10.89}, "sites": [["Cu", "4d", 0, 0.5, 0.25], ["Fe", "2a", 0, 0, 0], ["Si", "2b", 0, 0, 0.5], ["Se", "8i", 0.2384, 0.2384, 0.3758]], "relaxed_in": "r²SCAN", "starting_structure": "a calculated one from the Materials Project"}, "ground_state": {"method": "r²SCAN", "program": "our DFT code", "energy_above_hull_meV_per_atom": 19, "magnetic_order": "antiferromagnetic"}, "notes_on_the_results": {"notes": ["The remaining notes are on the crystal's structure and ground state.", "Without a U, the gap in r²SCAN of a compound with moments on an open d shell can be several times too narrow."]}, "run_times": {"this_property": ["Our DFT code, r²SCAN single point with Bader charges (16 atoms, 128 k-points, spin-polarised): 90 s on 16 vCPUs (Intel Xeon)."]}}